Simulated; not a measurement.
{"formula": "PdPtZn", "space_group": "Cmmm", "property": "optical response and colour of a metal", "method": {"name": "r²SCAN", "program": "dft", "known_error": "In our tests on 21 metals, its reflectance near 633 nm missed the measured one by 4 percentage points in the median, but by 19 to 28 in copper, TiN and AuAl₂, and in an earlier test by 38 in VN."}, "notes": ["The spectrum is that of independent particles, without local fields or spin–orbit coupling. The free electrons' damping isn't calculated, but taken as 0.1 eV. The transitions between bands are smeared by 0.1 eV, and their lifetimes, which would smooth peaks and dips, are left out.", "A reflectance is a flat surface's at normal incidence, and the colour is that of its mirror reflection in daylight. They and ε are means over polarisations. The film is free-standing and has that mean ε, and the sunlight is AM1.5G. The sphere is far smaller than the wavelength, and a value for a range is a mean over photon energy.", "The lowest plasmon is taken as the first energy at which ε₁ rises through zero with an ε₂ under 2, or under 5 if that zero is sharp."], "structure": {"cell": {"a": 4.011, "b": 10.679, "c": 4.021}, "sites": [["Pd", "4i", 0, 0.3433, 0], ["Pt", "4j", 0, 0.1567, 0.5], ["Zn", "2a", 0, 0, 0], ["Zn", "2c", 0.5, 0, 0.5]], "relaxed_in": "r²SCAN", "starting_structure": "a calculated one from the Alexandria database"}, "values": {"unscreened_plasma_energy_of_free_electrons_eV": 6.73, "polarisation_of_plasmon_and_onset": "none, as they are those of the mean ε", "lowest_plasmon_eV": null, "interband_onset_eV": null, "reflectance_percent": {"450 nm": 54, "550 nm": 58, "633 nm": 61, "650 nm": 62}, "permittivity_at_633_nm": {"ε1": -7.0, "ε2": 16}, "interband_ε2": {"0.5 eV": 41, "0.75 eV": 23, "1 eV": 21, "1.25 eV": 20, "1.5 eV": 18, "2 eV": 15, "3 eV": 9.6, "5 eV": 5.9}, "plasmonic_quality_−ε1/ε2_at_633_nm": 0.44, "colour_CIELAB": {"L*": 81, "a*": 0, "b*": 4, "C*": 4}, "sunlight_absorbed_by_an_opaque_piece_percent": 33, "daylight_through_a_10_nm_film_percent": 28, "width_of_hyperbolic_range_eV": 0.0, "absorption_of_a_small_sphere_in_water_um2_per_um3": {"400 to 700 nm": 21, "700 to 1350 nm": 5.1}, "mean_interband_ε2_from_800_to_2500_nm": 22}, "ground_state": {"method": "r²SCAN", "program": "dft", "energy_above_hull_meV_per_atom": 10, "magnetic_order": "none"}, "notes_on_the_results": {"notes": ["The free electrons' plasma energy is 6.73 eV (6.7 along a, 6.7 along b and 6.8 along c). The mean ε₁ first rises through zero at 5.43 eV, but with an ε₂ of 5.7 that is too damped to count as a plasmon. The mean ε has no plasmon up to 24 eV.", "The mean ε₂ of the transitions between bands is already over 1 at 0.3 eV, the lowest energy that is looked at, so no onset is given.", "At 633 nm, by axis, ε is −9.2 + 15i along a, −1.8 + 18i along b and −10 + 14i along c. Depending on the polarisation, it reflects 64% along a, 54% along b and 66% along c, a contrast of 11 points by the unrounded values.", "The absorption of a small sphere of it in water has no strong, clear peak between 0.5 and 5 eV, but rises to 70 μm² per μm³ by 5 eV. The sphere's plasmon needs ε₁ near −3.5 and a small ε₂.", "From 4.98 eV to 6.31 eV, ε₁ is negative for one polarisation and positive for another, and that is the widest of several such stretches. But to count as hyperbolic it has to be larger in size than ε₂ in both, and no such range is 0.05 eV wide. Within that stretch it comes nearest at 5.68 eV, where ε is 0.70 + 6.2i along a, −1.0 + 5.6i along b and 0.80 + 5.6i along c."]}, "run_times": {"this_property": ["r²SCAN single point with independent-particle optics (6 atoms, 672 k-points, 336-point k-mesh for the optics, 98 bands, k·p interpolation between the k-points): 36 s on 4 vCPUs (AMD EPYC)."]}}